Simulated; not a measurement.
{"formula": "FeNb2O6", "space_group": "P4_2/mnm", "property": "band gap and magnetic moments under pressure", "method": {"name": "r²SCAN+U (U = 2.5 eV on Fe), from cells of slightly less and more volume with the shape and atoms relaxed, at 0 K", "program": "dft", "known_error": "In our tests of r²SCAN on nine mostly stiff crystals without moments, the gap's dE/d ln V was on average 1.0 eV from the measured one and its dE/dP 7 meV per GPa, though a soft crystal's error per GPa can be many times that, and those tests say nothing of a magnet's slopes."}, "notes": ["The remaining notes are on the crystal's structure and ground state.", "In our tests on oxides, the gap in r²SCAN with a U missed measured ones by 0.5 eV on average, and was about as often too wide as too narrow.", "r²SCAN+U can choose the wrong magnetic order, or give one to a crystal that really has none."], "caution": "Some of these results are doubtful; see the notes after them.", "values": {"gap_slope_with_pressure_meV_per_GPa": -14.0, "gap_slope_with_log_volume_eV": 2.7, "least_direct_gap_slope_with_log_volume_eV": 2.54, "log_moment_slope_with_log_volume": 0.09, "hydrostatic_bulk_modulus_GPa": 194}, "structure": {"cell": {"a": 4.776, "c": 9.175}, "sites": [["Fe", "2a", 0, 0, 0], ["Nb", "4e", 0, 0, 0.3305], ["O", "4f", 0.311, 0.311, 0], ["O", "8j", 0.2934, 0.2934, 0.3209]], "relaxed_in": "r²SCAN+U (U = 2.5 eV on Fe)", "starting_structure": "a guess, made by putting other elements into another crystal's structure, and relaxing or resizing it with learned potentials"}, "ground_state": {"method": "r²SCAN+U", "program": "dft", "energy_above_hull_meV_per_atom": 24, "band_gap_eV": 1.38, "magnetic_order": "antiferromagnetic"}, "notes_on_the_results": {"notes": ["With 2% less and more volume (steps of 0.02 in ln V), and the shape and atoms relaxed, in the same magnetic order, the pressure changes by +4.06 and −3.69 GPa, which is a bulk modulus of 194 GPa. Each 1% of volume changes a by 0.39% and c by 0.23%.", "The r²SCAN+U gap changes by −52 meV when squeezed and by +56 meV when stretched, so dE/d ln V is 2.70 eV and dE/dP is −14.0 meV per GPa.", "The least direct gap changes by −49 meV when squeezed and by +53 meV when stretched, so its dE/d ln V is 2.54 eV and its dE/dP is −13.1 meV per GPa.", "The integral of the spin density's size, which is 0.44 μB per atom, changes by −0.19% when squeezed and by +0.16% when stretched, so d ln m/d ln V is 0.09.", "A small strain leads to a lower energy, so the structure may be unstable, and these results are for it with its symmetry kept.", "The remaining notes are on the crystal's structure and ground state.", "The crystal lies 24 meV per atom above another structure of this formula, a measured one (COD 1008356) in space group Pbcn."]}, "run_times": {"this_property": ["r²SCAN+U relaxation in a fixed cell, 6 runs (36 atoms, 90 k-points, spin-polarised): from 52 s (2 steps) to 2.3 min (4 steps) on 16 vCPUs, summing to 8.3 min.", "r²SCAN+U single point with band energies, 3 runs (36 atoms, 90 k-points, bands at 55 k-points, spin-polarised): 72 to 87 s each on 16 vCPUs (AMD EPYC), summing to 4.0 min.", "Together these used 3.3 vCPU-hours."]}}